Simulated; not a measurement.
{"formula": "Ba6ZnIn2", "space_group": "P4_2/mnm", "property": "magnetic ground state among collinear orders", "method": {"name": "r²SCAN", "program": "dft", "known_error": "On metals with no moment on V to Ni or in an f shell in our tests, it told rightly whether a magnet has a net moment or is an antiferromagnet in 4 of 7, gave moments to 7 of 18 that have no magnetic order, and made weak magnets' moments several times too large. Its competing phases and elements may have used any of our builds. Put on one zero, their energies agreed within 0.13 meV per atom in nine of ten, but about one magnetic run in fifty ended in another state."}, "notes": ["The moments are spins alone, and a site's is that within a sphere whose radius is about 0.4 of its atom's shortest bond.", "The polarisation is averaged over about 0.1 eV.", "r²SCAN can give a metal moments that are too large, or that the real one lacks, and can choose the wrong order."], "caution": "Some of these results are doubtful; see the notes after them.", "values": {"magnetic_order": "ferromagnetic", "kind_of_order_is_decided_in_this_method": false, "net_moment_μB_per_formula_unit": 0.27, "magnetisation_T": 0.008, "site_moments_μB": {"Zn": -0.18, "In": -0.08}, "spin_polarisation_at_fermi_level_percent": 25, "list_of_orders": [{"order": "parallel spins", "energy_meV_per_magnetic_atom": 0}, {"order": "another order (0.2 μB on only half of the Zn)", "energy_meV_per_magnetic_atom": 39}, {"order": "no moments", "energy_meV_per_magnetic_atom": 97}]}, "structure": {"cell": {"a": 11.506, "c": 5.96}, "sites": [["Ba", "4f", 0.3859, 0.3859, 0], ["Ba", "8i", 0.0267, 0.2952, 0], ["Zn", "2a", 0, 0, 0], ["In", "4g", 0.299, 0.701, 0]], "relaxed_in": "r²SCAN", "starting_structure": "a calculated one from the Alexandria database"}, "ground_state": {"method": "r²SCAN", "program": "dft", "energy_above_hull_meV_per_atom": 24}, "notes_on_the_results": {"notes": ["A rougher run with slight opposed spins ended close enough in energy to parallel spins that those may not be the lowest, so the kind of order isn't decided.", "By their coarse meshes of k-points, the list's energies can be several meV off.", "This is the lowest state found from five collinear starts. The list's distances and energies, per Zn, are from rougher runs with fewer k-points, on the structure relaxed from parallel spins. With the two compared states relaxed and with the full k-points, the best other state lies 48 meV per Zn higher. One rougher run, whose opposed spins are slight within the atomic spheres, ended 19.7 meV per Zn above parallel spins, and isn't counted among the other states. So parallel spins may lead by less or not at all."]}}